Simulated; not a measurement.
{"formula": "Fe4Pt5Ag", "space_group": "P4/mmm", "property": "optical response and colour of a metal", "method": {"name": "r²SCAN", "program": "dft", "known_error": "In our tests on 21 metals, its reflectance near 633 nm missed the measured one by 4 percentage points in the median, but by 19 to 28 in copper, TiN and AuAl₂, and in an earlier test by 38 in VN."}, "notes": ["The spectrum is that of independent particles, without local fields or spin–orbit coupling. The free electrons' damping isn't calculated, but taken as 0.1 eV. The transitions between bands are smeared by 0.1 eV, and their lifetimes, which would smooth peaks and dips, are left out.", "A reflectance is a flat surface's at normal incidence, and the colour is that of its mirror reflection in daylight. They and ε are means over polarisations. The film is free-standing and has that mean ε, and the sunlight is AM1.5G. The sphere is far smaller than the wavelength, and a value for a range is a mean over photon energy.", "These are the figures of the magnetic order that is given, and can change much with that order. The plasma energy and colour can be far off if the moments are false.", "The lowest plasmon is taken as the first energy at which ε₁ rises through zero with an ε₂ under 2, or under 5 if that zero is sharp. The strongest peak of energy loss can lie far higher. Over 8 eV ε₁ often grazes zero, so the plasmon can be many eV wide, and another zero could have counted. Its energy hasn't been tested against measurement.", "The remaining notes are on the crystal's structure and ground state.", "r²SCAN puts the magnetic metals Cr, Fe and Co too low in energy beside many of their compounds, so one that has been made can seem unstable, most of all where that element is among its competing phases.", "r²SCAN can give a metal moments that are too large, or that the real one lacks, and can choose the wrong order."], "caution": "The crystal's structure or ground state is in some doubt; see the notes after the results.", "structure": {"cell": {"a": 2.754, "c": 18.959}, "sites": [["Fe", "2g", 0, 0, 0.0973], ["Fe", "2g", 0, 0, 0.2925], ["Pt", "1c", 0.5, 0.5, 0], ["Pt", "2h", 0.5, 0.5, 0.1947], ["Pt", "2h", 0.5, 0.5, 0.3861], ["Ag", "1b", 0, 0, 0.5]], "relaxed_in": "r²SCAN", "starting_structure": "a calculated one from the Alexandria database"}, "values": {"unscreened_plasma_energy_of_free_electrons_eV": 6.43, "least_unscreened_plasma_energy_over_polarisations_eV": 5.12, "polarisation_of_plasmon_and_onset": "across c", "lowest_plasmon_eV": 22.57, "interband_onset_eV": null, "reflectance_percent": {"450 nm": 59, "550 nm": 60, "633 nm": 58, "650 nm": 59}, "permittivity_at_633_nm": {"ε1": -0.79, "ε2": 26}, "interband_ε2": {"0.5 eV": 33, "0.75 eV": 27, "1 eV": 22, "1.25 eV": 23, "1.5 eV": 25, "2 eV": 26, "3 eV": 16, "5 eV": 6.2}, "plasmonic_quality_−ε1/ε2_at_633_nm": 0.03, "colour_CIELAB": {"L*": 82, "a*": -2, "b*": 1, "C*": 2}, "sunlight_absorbed_by_an_opaque_piece_percent": 36, "daylight_through_a_10_nm_film_percent": 17, "width_of_hyperbolic_range_eV": 0.0, "absorption_of_a_small_sphere_in_water_um2_per_um3": {"400 to 700 nm": 13, "700 to 1350 nm": 5.2}, "mean_interband_ε2_from_800_to_2500_nm": 25}, "ground_state": {"method": "r²SCAN", "program": "dft", "energy_above_hull_meV_per_atom": 11, "magnetic_order": "ferromagnetic", "kind_of_order_is_decided_in_this_method": false}, "notes_on_the_results": {"notes": ["The free electrons' plasma energy is 6.43 eV (7.0 across c and 5.1 along c). The plasmon is given for light polarised across c, where the crystal conducts best. That polarisation's ε₁ first rises through zero at 1.58 eV, but with an ε₂ of 27 that is too damped to count as a plasmon. The lowest zero that is sharp, or has little loss, is the plasmon at 22.57 eV.", "For light polarised across c, the ε₂ of the transitions between bands is already over 1 at 0.3 eV, the lowest energy that is looked at, so no onset is given. A clear window, in which it stays under 1 just above the plasmon, is looked for only where the plasmon lies under 5 eV.", "At 633 nm, by axis, ε is 0.70 + 28i across c and −3.8 + 20i along c.", "The absorption of a small sphere of it in water has no strong, clear peak between 0.5 and 5 eV, but rises to 83 μm² per μm³ by 5 eV. The sphere's plasmon needs ε₁ near −3.5 and a small ε₂.", "From 7.54 eV to 8 eV, the highest that is looked at, ε₁ is negative for one polarisation and positive for another, and that is the widest of several such stretches. But to count as hyperbolic it has to be larger in size than ε₂ in both, and no such range is 0.05 eV wide. Within that stretch it comes nearest at 7.96 eV, where ε is −0.17 + 3.6i across c and 0.12 + 3.7i along c.", "The remaining notes are on the crystal's structure and ground state.", "The magnetic order is undecided, since the lowest states are too close to rank with confidence."]}, "run_times": {"this_property": ["r²SCAN single point with independent-particle optics (10 atoms, 648 k-points, 188 bands, k·p interpolation between the k-points, spin-polarised): 2.2 min on 16 vCPUs (AMD EPYC)."]}}